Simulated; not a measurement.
{"formula": "Gd2Hf2O7", "space_group": "Fd-3m", "property": "orbital make-up of the electronic states", "method": {"name": "r²SCAN, with Löwdin's projections of the states", "program": "our DFT code", "known_error": "In our tests on 61 crystals, our DFT code and VASP agreed within 0.05 eV on a centre and 1 point on a share nine times in ten, but another choice of orbitals often changes a share by 10 to 60% of itself, and typically moves a centre by 0.1 eV, or by 0.3 for an early metal's d and 0.7 for a metal's p."}, "notes": ["Our DFT code projects the states on free atoms' orbitals, made orthogonal by Löwdin's method, and our own script averages over energy, so counts and shares are approximate.", "A shell's centre is the mean energy of the middle 80% of its filled states, over all its element's atoms, and its marks are the means around their 10% and 90% points. Its count includes its share of the bonds, so a formally empty shell has one too.", "What a shell has below the lowest energy that is counted, as in the 2s bands of N, O and F, is left out, so its count can be short.", "r²SCAN puts Gd's filled 4f states about 3 eV too high, and its empty ones too low.", "Energies are from the valence-band top, and states are counted down to −12 eV. A shell may have gaps between its marks, so its centre is a mean and needn't be a level. Weight in a distant band can pull a mark far out, and the centre too.", "The shares of the highest filled and the lowest empty state are means over any states that are degenerate with them. Those within 0.3 eV can differ, since a flatter band nearby can outweigh that state.", "The rest of the states lies in shells that aren't named, such as most elements' outer s, or in no orbital, as between the atoms. Most metals' empty p shells aren't projected on, so their neighbours' counts and shares take in part of that weight.", "The d shell of Gd is wide enough to take in part of the neighbours' states, so its weight in the filled states can be too high.", "These states are calculated without spin–orbit coupling, which would split Gd 4f and Hf 5d.", "The remaining notes are on the crystal's structure and ground state.", "The gap in r²SCAN is typically 20 to 30% too narrow, by our tests.", "r²SCAN can choose the wrong magnetic order, or give one to a crystal that really has none."], "structure": {"origin_choice": 2, "cell": {"a": 10.536}, "sites": [["Gd", "16c", 0, 0, 0], ["Hf", "16d", 0.5, 0.5, 0.5], ["O", "8a", 0.125, 0.125, 0.125], ["O", "48f", 0.4139, 0.125, 0.125]], "relaxed_in": "r²SCAN", "starting_structure": "a calculated one from the Materials Project"}, "values": {"filled_shells": {"Gd 5d": {"electrons_per_atom": 1.1, "centre_eV": -2.67, "lower_mark_eV": -3.8, "upper_mark_eV": -1.1}, "Gd 4f": {"electrons_per_atom": 7.1, "centre_eV": -2.68, "lower_mark_eV": -3.0, "upper_mark_eV": -2.1}, "Hf 5d": {"electrons_per_atom": 1.7, "centre_eV": -3.14, "lower_mark_eV": -4.1, "upper_mark_eV": -1.4}, "O 2p": {"electrons_per_atom": 4.9, "centre_eV": -2.06, "lower_mark_eV": -3.8, "upper_mark_eV": -0.5}}, "shares_within_0.3_eV_of_the_valence_band_top_percent": {"O 2p": 94, "Gd 4f": 2, "Hf 5d": 1, "Gd 5d": 1, "the rest": 3}, "shares_within_0.3_eV_of_the_conduction_band_bottom_percent": {"Gd 4f": 36, "Hf 5d": 31, "O 2p": 11, "Gd 5d": 4, "the rest": 18}, "shares_of_the_highest_filled_state_percent": {"O 2p": 95, "Gd 4f": 3, "Gd 5d": 1, "the rest": 2}, "shares_of_the_lowest_empty_state_percent": {"Hf 5d": 46, "O 2p": 16, "Gd 5d": 1, "the rest": 37}}, "ground_state": {"method": "r²SCAN", "program": "our DFT code", "energy_above_hull_meV_per_atom": 0, "magnetic_order": "antiferromagnetic"}, "run_times": {"this_property": ["Our DFT code, r²SCAN single point with density of states (22 atoms, 4×4×4 k-mesh, 9×9×9 k-mesh for the density of states, spin-polarised): 77 s on 16 vCPUs (AMD EPYC)."]}}